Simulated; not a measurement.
{"formula": "VFe2B4", "space_group": "Immm", "property": "magnetic moments under pressure", "method": {"name": "r²SCAN, from cells of slightly less and more volume with the shape and atoms relaxed, at 0 K", "program": "dft", "known_error": "In our tests of r²SCAN on three strongly magnetic metals, the net moment's fall with pressure was within 12% of the measured one in two of them, but three times too small in YFe₂, and in 29 crystals whose d ln m/d ln V was 1 or more, another meta-GGA found no magnetic order in half, and typically differed by a factor of two in the rest."}, "notes": ["The remaining notes are on the crystal's structure and ground state.", "r²SCAN puts the magnetic metals Cr, Fe and Co too low in energy beside many of their compounds, so one that has been made can seem unstable, most of all where that element is among its competing phases.", "r²SCAN can give a metal moments that are too large, or that the real one lacks, and can choose the wrong order."], "caution": "The crystal's structure or ground state is in some doubt; see the notes after the results.", "structure": {"cell": {"a": 2.94, "b": 2.986, "c": 12.708}, "sites": [["V", "2a", 0, 0, 0], ["Fe", "4j", 0.5, 0, 0.1864], ["B", "4i", 0, 0, 0.4321], ["B", "4j", 0.5, 0, 0.3577]], "relaxed_in": "r²SCAN", "starting_structure": "a calculated one, made by putting other elements into a structure from the Materials Project or the Crystallography Open Database and relaxing it with the learned potential PET-OMat"}, "values": {"log_moment_slope_with_log_volume": 2.24, "hydrostatic_bulk_modulus_GPa": 241}, "ground_state": {"method": "r²SCAN", "program": "dft", "energy_above_hull_meV_per_atom": 3, "magnetic_order": "antiferromagnetic"}, "notes_on_the_results": {"notes": ["With 2% less and more volume (steps of 0.02 in ln V), and the shape and atoms relaxed, in the same magnetic order, the pressure changes by +5.00 and −4.64 GPa, which is a bulk modulus of 241 GPa. Each 1% of volume changes a by 0.26%, b by 0.39% and c by 0.35%.", "The integral of the spin density's size, which is 0.67 μB per atom, changes by −4.69% when squeezed and by +4.27% when stretched, so d ln m/d ln V is 2.24.", "The remaining notes are on the crystal's structure and ground state.", "In its magnetic order, a distortion shifts atoms by up to 0.04 Å, which is averaged out in the structure that is given."]}, "run_times": {"this_property": ["r²SCAN relaxation in a fixed cell, 7 runs (28 atoms, 400 k-points, spin-polarised): from 44 s (2 steps) to 1.9 min (7 steps) on 16 vCPUs (AMD EPYC), summing to 8.5 min."]}}